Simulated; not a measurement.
{"material": "NiGa on AlGaN₂(000-1)", "family": "contacts to nitride semiconductors", "design": {"semiconductor": "AlGaN2", "face": "(000-1)", "contact": "NiGa"}, "name": "NiGa on AlGaN₂(000-1)", "semiconductor": "AlGaN2", "semiconductor_face": "(000-1)", "contact": "NiGa", "contact_structure": "CsCl type", "contact_space_group": "Pm-3m", "spin": "none, so any magnetic order is left out", "terminating_element": null, "segregated_element": null, "method": "Periodic cells of alternating semiconductor and contact, each with two interfaces and its own orientation of the contact, which takes the strain. The learned potential PET-MAD chose each cell's endings and arrangement. Our DFT code then relaxed all but the semiconductor's middle in r²SCAN (PAW, 480 eV). A barrier joins r²SCAN's Fermi level to the bulk's HSE06 band edges through the electrostatic potential in that middle, with spin–orbit coupling in the valence edge. It is the named face's, and the interface energy is the mean of that face's and the opposite one's. The interface energy is against the bulk semiconductor and the strained contact, whose strain energy is the learned potential's, at the chemical potentials given, which are in the middle of any range that is left free, and against the pure element for any added atoms. That with no reservoir has each cell at the potentials that favour it least, of those that the two crystals allow with the difference between the two mixed elements held as given. A relaxation has settled once its forces are under 0.12 eV/Å and the next step promises under 0.03 eV, or once they are under 0.35 eV/Å and two steps have gained under 0.03 eV.", "check_against_measurements": {"summary": "This method failed its comparison with measurements on such contacts. Against published electron barriers of 13 contacts on GaN and AlN, it was 1.16 eV off (root mean square), though studies of n-type and p-type layers differ by more than that among themselves. Within one study, the difference between two contacts was 1.00 eV off, which is worse than the 0.42 eV of predicting none. AlGaN₂, BN, most compounds and interface energies are unchecked. That comparison came before the search was made to favour stoichiometric faces, and a rerun of most of its cases was still worse than predicting none. The calculated gaps of GaN and AlN are 3.15 and 5.61 eV, against a measured 3.43 (Liu et al., MRS Proceedings) and 6.02 (Physical Review B 82, 075208, 2010). So these values are this method's, and aren't known to be a real contact's.", "properties": {}}, "notes": ["across this face the ordered alloy is a stack of pure planes, and each face is tried with only three of its four endings, so which parent compound's layer the contact meets, and a surplus of up to a plane, needn't be a preference", "on this polar face the barrier is rough, as the potential's slope in the semiconductor's middle is followed in a straight line to the face", "every interface is clean and at 0 K; the search lets the outer 3 to 4 Å of each crystal mix, which for a reactive metal can take up most or all of the contact, as that may be only 11 Å thick", "the search is short and can miss the lowest arrangement, and the barriers have no image lowering or band bending", "the k-mesh is shifted to leave out the zone's centre, so states at a band's very edge aren't sampled; a negative barrier means that the Fermi level lies in the band, and its size is rough", "VASP supplied the band edges' small steps from the k-mesh to the true extrema, and the spin–orbit shift", "the two mixed elements' chemical potentials differ as the energies of formation of AlN and GaN do, or as nearly as the contact allows", "in choosing the cells, any more or less N than a stoichiometric face has was priced at whichever end of the semiconductor's range of chemical potentials favours it least", "AlGaN₂ is an ordered crystal, which stands for the alloy with equal parts", "the search could add or remove outer atoms, so the element that meets the contact needn't be the one that usually ends this face"], "electron_barrier_eV": 2.05, "hole_barrier_eV": 2.13, "hse06_band_gap_eV": 4.18, "interface_energy_J_per_m2": 1.77, "interface_energy_with_no_reservoir_J_per_m2": 1.93, "values_are": "means over the cells", "cells_without_a_result": 0, "barrier_standard_error_eV": 0.37, "barrier_standard_error_is": "from these cells' scatter", "chemical_potentials_against_the_elements_eV": {"Al": -2.32, "Ga": -0.36, "N": -0.93, "Ni": -0.36}, "cells": [{"contact_face": "(100)", "contact_strains_percent": [-4.4, -5.3], "area_angstrom2": 60.0, "formula": "Al28Ga67N58Ni32", "electron_barrier_eV": 1.4, "hole_barrier_eV": 2.79, "interface_energy_J_per_m2": 1.6, "rough_electron_barrier_at_the_opposite_face_eV": 2.1, "k_mesh": [6, 2, 1], "largest_force_eV_per_angstrom": 0.075, "relaxation_settled": true, "thickest_mixed_layer_angstrom": 0.0, "contact_atoms": 71, "contact_atoms_over_3.6_angstrom_from_the_semiconductors": 52, "structure_from_the_learned_potential": {"lattice_angstrom": [[4.718, 2.724, 0.0], [-7.864, 8.172, 0.0], [-2.246, -0.194, 35.834]], "species": ["Ga", "Ga", "Ga", "Ga", "Ga", "Ga", "Ga", "Ga", "Ni", "Ni", "Ni", "Ni", "Ni", "Ni", "Ni", "Ni", "Ga", "Ga", "Ga", "Ga", "Ga", "Ga", "Ga", "Ga", "N", "N", "Ga", "Ga", "Ga", "Ga", "N", "Ga", "Ga", "N", "N", "N", "N", "Ga", "N", "N", "Al", "Al", "Al", "Al", "Al", "Al", "Al", "N", "N", "N", "N", "N", "N", "N", "Ga", "Ga", "Ga", "Ga", "Ga", "Ga", "Ga", "N", "N", "N", "N", "N", "N", "N", "Al", "Al", "Al", "Al", "Al", "Al", "Al", "N", "N", "N", "N", "N", "N", "N", "Ga", "Ga", "Ga", "Ga", "Ga", "Ga", "Ga", "N", "N", "N", "N", "N", "N", "N", "Al", "Al", "Al", "Al", "Al", "Al", "Al", "N", "N", "N", "N", "N", "N", "N", "Ga", "Ga", "Ga", "Ga", "Ga", "Ga", "Ga", "N", "N", "N", "N", "N", "N", "N", "Al", "Al", "Al", "Al", "Al", "Al", "Al", "N", "N", "N", "N", "N", "N", "N", "Ga", "Ga", "Ga", "Ga", "Ga", "Ga", "Ga", "Ni", "Ni", "Ni", "Ni", "Ni", "Ni", "Ni", "Ni", "Ga", "Ga", "Ga", "Ga", "Ga", "Ga", "Ga", "Ga", "Ni", "Ni", "Ni", "Ni", "Ni", "Ni", "Ni", "Ni", "Ga", "Ga", "Ga", "Ga", "Ga", "Ga", "Ga", "Ga", "Ni", "Ni", "Ni", "Ni", "Ni", "Ni", "Ni", "Ni"], "cartesian_positions_angstrom": [[-1.801, 5.34, -13.961], [0.546, 6.724, -13.955], [-3.139, 7.738, -13.905], [-0.824, 9.079, -13.905], [1.957, 4.35, -13.927], [-0.441, 2.962, -13.933], [3.322, 1.942, -14.009], [0.964, 0.581, -13.976], [-3.647, 5.853, -12.509], [0.067, 4.848, -12.53], [1.496, 2.434, -12.417], [-5.028, 8.299, -12.4], [-1.285, 7.085, -12.223], [-2.393, 3.56, -12.236], [-2.758, 9.675, -12.364], [3.821, 3.722, -12.38], [-0.972, 9.1, -10.988], [-3.237, 7.724, -10.654], [1.875, 4.291, -10.703], [-0.489, 2.822, -11.003], [1.052, 0.637, -10.664], [3.349, 1.988, -10.542], [-3.649, 4.526, -10.321], [-1.07, 5.499, -10.327], [-4.302, 6.338, -9.733], [0.18, 4.025, -9.736], [1.54, 0.888, -8.034], [0.024, 3.661, -7.872], [-4.681, 6.364, -7.866], [-1.552, 6.33, -7.911], [-7.878, 8.158, -7.309], [3.138, 3.586, -8.019], [-3.177, 9.083, -8.019], [1.578, 2.692, -7.305], [-4.741, 8.196, -7.304], [-1.584, 8.178, -7.332], [-1.573, 2.702, -7.341], [-3.158, 3.66, -7.917], [-3.119, 5.454, -7.203], [0.02, 5.467, -7.202], [-4.726, 8.183, -5.392], [-3.135, 5.45, -5.332], [-1.582, 8.178, -5.391], [-1.571, 2.71, -5.396], [0.008, 5.454, -5.333], [-0.003, -0.004, -5.396], [1.578, 2.71, -5.393], [-6.298, 9.074, -4.819], [-4.726, 6.361, -4.823], [-3.15, 9.08, -4.827], [-3.127, 3.627, -4.8], [-1.567, 6.371, -4.798], [3.143, 3.626, -4.83], [-0.0, 3.62, -4.825], [-6.291, 9.08, -2.846], [-4.718, 6.356, -2.846], [-3.145, 9.08, -2.846], [-3.145, 3.632, -2.846], [-1.573, 6.356, -2.846], [3.145, 3.632, -2.846], [0.0, 3.632, -2.846], [-4.718, 8.172, -2.178], [-3.145, 5.448, -2.178], [-1.573, 8.172, -2.178], [-1.573, 2.724, -2.178], [0.0, 5.448, -2.178], [0.0, 0.0, -2.178], [1.573, 2.724, -2.178], [-4.718, 8.172, -0.286], [-3.145, 5.448, -0.286], [-1.573, 8.172, -0.286], [-1.573, 2.724, -0.286], [0.0, 5.448, -0.286], [0.0, 0.0, -0.286], [1.573, 2.724, -0.286], [-6.291, 9.08, 0.286], [-4.718, 6.356, 0.286], [-3.145, 9.08, 0.286], [-3.145, 3.632, 0.286], [-1.573, 6.356, 0.286], [3.145, 3.632, 0.286], [0.0, 3.632, 0.286], [-6.291, 9.08, 2.252], [-4.718, 6.356, 2.252], [-3.145, 9.08, 2.252], [-3.145, 3.632, 2.252], [-1.573, 6.356, 2.252], [3.145, 3.632, 2.252], [0.0, 3.632, 2.252], [-4.718, 8.172, 2.919], [-3.145, 5.448, 2.919], [-1.573, 8.172, 2.919], [-1.573, 2.724, 2.919], [0.0, 5.448, 2.919], [0.0, 0.0, 2.919], [1.573, 2.724, 2.919], [-4.718, 8.172, 4.805], [-3.146, 5.448, 4.805], [-1.571, 8.173, 4.806], [-1.571, 2.724, 4.804], [0.002, 5.449, 4.803], [0.002, 0.001, 4.803], [1.574, 2.725, 4.804], [-6.29, 9.081, 5.395], [-4.717, 6.356, 5.402], [-3.146, 9.079, 5.39], [-3.144, 3.631, 5.395], [-1.574, 6.355, 5.39], [3.147, 3.631, 5.392], [0.0, 3.634, 5.392], [-3.149, 9.078, 7.335], [-1.577, 6.355, 7.335], [-0.002, 3.64, 7.338], [3.15, 3.628, 7.338], [1.57, 0.916, 7.343], [-3.141, 3.628, 7.343], [-4.716, 6.358, 7.356], [-1.579, 8.169, 8.02], [-7.857, 8.165, 8.025], [-0.004, 5.459, 8.026], [1.568, 2.737, 8.026], [-1.565, 2.716, 8.026], [-4.724, 8.182, 8.042], [-3.141, 5.44, 8.042], [-1.591, 8.163, 9.884], [-7.85, 8.159, 9.896], [-0.006, 5.469, 9.897], [-1.545, 2.697, 9.897], [1.561, 2.764, 9.897], [-4.731, 8.209, 9.916], [-3.121, 5.42, 9.915], [-4.722, 6.354, 10.445], [-0.026, 3.674, 10.501], [3.168, 3.592, 10.5], [-3.139, 9.068, 10.522], [-1.581, 6.369, 10.523], [-3.118, 3.581, 10.507], [1.541, 0.959, 10.507], [-4.732, 6.344, 12.324], [3.31, 3.293, 12.459], [-2.94, 3.216, 12.44], [-0.217, 3.948, 12.459], [1.315, 1.297, 12.438], [-3.093, 8.968, 12.508], [-1.649, 6.46, 12.509], [-0.797, 2.258, 13.992], [1.554, 3.634, 13.989], [-3.49, 7.067, 14.052], [-2.104, 4.644, 14.061], [-1.252, 8.358, 14.057], [-4.894, 9.478, 14.058], [-7.356, 8.05, 14.069], [0.144, 5.949, 14.07], [-4.031, 5.142, 15.52], [-5.425, 7.56, 15.521], [2.059, 5.483, 15.591], [1.065, 1.767, 15.584], [3.406, 3.146, 15.626], [-0.287, 4.102, 15.631], [-3.07, 8.917, 15.639], [-1.677, 6.506, 15.638], [-1.166, 8.405, 17.11], [-7.278, 8.072, 17.145], [-0.792, 2.256, 17.193], [-2.183, 4.634, 17.145], [-3.572, 7.017, 17.124], [-4.945, 9.418, 17.157], [1.564, 3.619, 17.203], [0.201, 6.008, 17.156], [-1.688, 6.529, 18.715], [-3.046, 8.898, 18.701], [3.441, 3.101, 18.758], [2.054, 5.51, 18.741], [-4.046, 5.164, 18.727], [-5.42, 7.533, 18.719], [1.076, 1.742, 18.769], [-0.318, 4.144, 18.742], [-1.194, 8.393, 20.322], [-7.266, 8.015, 20.325], [-0.807, 2.275, 20.315], [-2.181, 4.664, 20.322], [-3.554, 7.041, 20.294], [-4.894, 9.38, 20.32], [1.558, 3.648, 20.312], [0.176, 6.015, 20.295]]}, "structure_relaxed_in_r2scan": {"lattice_angstrom": [[4.718, 2.724, 0.0], [-7.864, 8.172, 0.0], [-2.274, -0.212, 35.814]], "species": ["Ga", "Ga", "Ga", "Ga", "Ga", "Ga", "Ga", "Ga", "Ni", "Ni", "Ni", "Ni", "Ni", "Ni", "Ni", "Ni", "Ga", "Ga", "Ga", "Ga", "Ga", "Ga", "Ga", "Ga", "N", "N", "Ga", "Ga", "Ga", "Ga", "N", "Ga", "Ga", "N", "N", "N", "N", "Ga", "N", "N", "Al", "Al", "Al", "Al", "Al", "Al", "Al", "N", "N", "N", "N", "N", "N", "N", "Ga", "Ga", "Ga", "Ga", "Ga", "Ga", "Ga", "N", "N", "N", "N", "N", "N", "N", "Al", "Al", "Al", "Al", "Al", "Al", "Al", "N", "N", "N", "N", "N", "N", "N", "Ga", "Ga", "Ga", "Ga", "Ga", "Ga", "Ga", "N", "N", "N", "N", "N", "N", "N", "Al", "Al", "Al", "Al", "Al", "Al", "Al", "N", "N", "N", "N", "N", "N", "N", "Ga", "Ga", "Ga", "Ga", "Ga", "Ga", "Ga", "N", "N", "N", "N", "N", "N", "N", "Al", "Al", "Al", "Al", "Al", "Al", "Al", "N", "N", "N", "N", "N", "N", "N", "Ga", "Ga", "Ga", "Ga", "Ga", "Ga", "Ga", "Ni", "Ni", "Ni", "Ni", "Ni", "Ni", "Ni", "Ni", "Ga", "Ga", "Ga", "Ga", "Ga", "Ga", "Ga", "Ga", "Ni", "Ni", "Ni", "Ni", "Ni", "Ni", "Ni", "Ni", "Ga", "Ga", "Ga", "Ga", "Ga", "Ga", "Ga", "Ga", "Ni", "Ni", "Ni", "Ni", "Ni", "Ni", "Ni", "Ni"], "cartesian_positions_angstrom": [[-1.786, 5.369, -13.952], [0.56, 6.745, -13.938], [-3.116, 7.76, -13.903], [-0.811, 9.091, -13.9], [1.99, 4.359, -13.917], [-0.429, 2.962, -13.926], [3.349, 1.966, -13.98], [0.978, 0.595, -13.955], [-3.624, 5.865, -12.513], [0.072, 4.87, -12.539], [1.506, 2.458, -12.421], [-5.0, 8.311, -12.4], [-1.267, 7.132, -12.215], [-2.359, 3.556, -12.246], [-2.713, 9.68, -12.332], [3.851, 3.745, -12.318], [-0.89, 9.128, -10.995], [-3.21, 7.802, -10.696], [1.938, 4.273, -10.761], [-0.444, 2.892, -11.015], [1.118, 0.682, -10.661], [3.419, 2.023, -10.491], [-3.422, 4.61, -10.302], [-0.886, 5.656, -10.303], [-4.209, 6.388, -9.74], [0.264, 4.081, -9.74], [1.526, 0.884, -8.081], [0.029, 3.67, -7.882], [-4.674, 6.364, -7.878], [-1.564, 6.308, -7.938], [-7.876, 8.159, -7.285], [3.127, 3.569, -8.013], [-3.2, 9.087, -8.02], [1.564, 2.682, -7.29], [-4.759, 8.19, -7.292], [-1.588, 8.172, -7.347], [-1.58, 2.706, -7.358], [-3.184, 3.665, -7.946], [-3.126, 5.454, -7.181], [0.015, 5.464, -7.182], [-4.735, 8.182, -5.399], [-3.14, 5.447, -5.334], [-1.586, 8.173, -5.412], [-1.579, 2.711, -5.417], [0.002, 5.454, -5.334], [-0.004, -0.005, -5.397], [1.572, 2.705, -5.398], [-6.302, 9.074, -4.799], [-4.733, 6.359, -4.81], [-3.154, 9.075, -4.814], [-3.131, 3.625, -4.784], [-1.572, 6.371, -4.783], [3.138, 3.627, -4.816], [-0.006, 3.618, -4.811], [-6.291, 9.08, -2.846], [-4.718, 6.356, -2.846], [-3.145, 9.08, -2.846], [-3.145, 3.632, -2.846], [-1.573, 6.356, -2.846], [3.145, 3.632, -2.846], [0.0, 3.632, -2.846], [-4.718, 8.172, -2.178], [-3.145, 5.448, -2.178], [-1.573, 8.172, -2.178], [-1.573, 2.724, -2.178], [0.0, 5.448, -2.178], [0.0, 0.0, -2.178], [1.573, 2.724, -2.178], [-4.718, 8.172, -0.286], [-3.145, 5.448, -0.286], [-1.573, 8.172, -0.286], [-1.573, 2.724, -0.286], [0.0, 5.448, -0.286], [0.0, 0.0, -0.286], [1.573, 2.724, -0.286], [-6.291, 9.08, 0.286], [-4.718, 6.356, 0.286], [-3.145, 9.08, 0.286], [-3.145, 3.632, 0.286], [-1.573, 6.356, 0.286], [3.145, 3.632, 0.286], [0.0, 3.632, 0.286], [-6.291, 9.08, 2.252], [-4.718, 6.356, 2.252], [-3.145, 9.08, 2.252], [-3.145, 3.632, 2.252], [-1.573, 6.356, 2.252], [3.145, 3.632, 2.252], [0.0, 3.632, 2.252], [-4.718, 8.172, 2.919], [-3.145, 5.448, 2.919], [-1.573, 8.172, 2.919], [-1.573, 2.724, 2.919], [0.0, 5.448, 2.919], [0.0, 0.0, 2.919], [1.573, 2.724, 2.919], [-4.717, 8.172, 4.811], [-3.145, 5.449, 4.811], [-1.57, 8.174, 4.813], [-1.57, 2.725, 4.81], [0.002, 5.45, 4.81], [0.003, 0.0, 4.81], [1.575, 2.726, 4.81], [-6.288, 9.082, 5.387], [-4.714, 6.358, 5.398], [-3.145, 9.079, 5.385], [-3.143, 3.633, 5.388], [-1.572, 6.356, 5.386], [3.15, 3.632, 5.384], [0.002, 3.635, 5.384], [-3.144, 9.078, 7.342], [-1.573, 6.356, 7.343], [0.002, 3.644, 7.344], [3.156, 3.628, 7.343], [1.576, 0.917, 7.347], [-3.136, 3.63, 7.348], [-4.71, 6.359, 7.366], [-1.573, 8.171, 8.002], [-7.85, 8.165, 8.004], [0.002, 5.463, 8.008], [1.572, 2.738, 8.004], [-1.561, 2.716, 8.004], [-4.72, 8.183, 8.028], [-3.135, 5.44, 8.03], [-1.582, 8.165, 9.888], [-7.837, 8.162, 9.897], [0.004, 5.475, 9.902], [-1.539, 2.7, 9.897], [1.569, 2.766, 9.896], [-4.724, 8.214, 9.927], [-3.111, 5.42, 9.93], [-4.712, 6.358, 10.424], [-0.019, 3.68, 10.462], [3.18, 3.592, 10.459], [-3.126, 9.072, 10.495], [-1.571, 6.375, 10.502], [-3.107, 3.58, 10.494], [1.549, 0.966, 10.488], [-4.729, 6.346, 12.328], [3.327, 3.279, 12.428], [-2.908, 3.167, 12.454], [-0.214, 3.96, 12.434], [1.3, 1.348, 12.445], [-3.077, 8.963, 12.489], [-1.639, 6.476, 12.5], [-0.816, 2.262, 13.935], [1.56, 3.596, 13.92], [-3.486, 7.084, 14.05], [-2.118, 4.665, 14.045], [-1.27, 8.359, 14.054], [-4.876, 9.446, 14.032], [-7.367, 8.045, 14.039], [0.136, 5.944, 14.053], [-4.037, 5.141, 15.504], [-5.438, 7.569, 15.518], [2.062, 5.454, 15.559], [1.057, 1.776, 15.566], [3.384, 3.149, 15.604], [-0.277, 4.076, 15.601], [-3.084, 8.928, 15.647], [-1.682, 6.503, 15.636], [-1.176, 8.41, 17.093], [-7.3, 8.091, 17.124], [-0.804, 2.258, 17.207], [-2.178, 4.605, 17.111], [-3.575, 7.012, 17.115], [-4.964, 9.433, 17.174], [1.559, 3.614, 17.258], [0.208, 5.988, 17.113], [-1.686, 6.516, 18.689], [-3.051, 8.9, 18.686], [3.447, 3.102, 18.764], [2.04, 5.524, 18.744], [-4.05, 5.152, 18.704], [-5.432, 7.53, 18.705], [1.058, 1.728, 18.777], [-0.336, 4.153, 18.741], [-1.203, 8.387, 20.306], [-7.268, 7.996, 20.342], [-0.823, 2.286, 20.325], [-2.193, 4.668, 20.333], [-3.557, 7.038, 20.271], [-4.905, 9.383, 20.303], [1.555, 3.637, 20.273], [0.162, 6.019, 20.313]]}}, {"contact_face": "(110)", "contact_strains_percent": [3.0, -5.3], "area_angstrom2": 68.5, "formula": "Al40Ga73N72Ni39", "electron_barrier_eV": 2.11, "hole_barrier_eV": 2.08, "interface_energy_J_per_m2": 1.81, "rough_electron_barrier_at_the_opposite_face_eV": 1.77, "k_mesh": [6, 2, 1], "largest_force_eV_per_angstrom": 0.117, "relaxation_settled": true, "thickest_mixed_layer_angstrom": 0.0, "contact_atoms": 80, "contact_atoms_over_3.6_angstrom_from_the_semiconductors": 60, "structure_from_the_learned_potential": {"lattice_angstrom": [[4.718, 2.724, 0.0], [-6.291, 10.896, 0.0], [2.39, -3.722, 37.773]], "species": ["Ga", "Ga", "Ga", "Ga", "Ga", "Ga", "Ni", "Ni", "Ni", "Ni", "Ni", "Ni", "Ni", "Ni", "Ni", "Ni", "Ga", "Ga", "Ga", "Ga", "Ga", "Ga", "Ni", "Ni", "Al", "Al", "Al", "Al", "Al", "Al", "Al", "Al", "N", "N", "N", "N", "N", "N", "N", "N", "Ga", "Ga", "Ga", "Ga", "Ga", "Ga", "Ga", "Ga", "N", "N", "N", "N", "N", "N", "N", "N", "Al", "Al", "Al", "Al", "Al", "Al", "Al", "Al", "N", "N", "N", "N", "N", "N", "N", "N", "Ga", "Ga", "Ga", "Ga", "Ga", "Ga", "Ga", "Ga", "N", "N", "N", "N", "N", "N", "N", "N", "Al", "Al", "Al", "Al", "Al", "Al", "Al", "Al", "N", "N", "N", "N", "N", "N", "N", "N", "Ga", "Ga", "Ga", "Ga", "Ga", "Ga", "Ga", "Ga", "N", "N", "N", "N", "N", "N", "N", "N", "Al", "Al", "Al", "Al", "Al", "Al", "Al", "Al", "N", "N", "N", "N", "N", "N", "N", "N", "Ga", "Ga", "Ga", "Ga", "Ga", "Ga", "Ga", "Ga", "N", "N", "N", "N", "N", "N", "N", "N", "Al", "Al", "Al", "Al", "Al", "Al", "Al", "Al", "N", "N", "N", "N", "N", "N", "N", "N", "Ga", "Ga", "Ga", "Ga", "Ni", "Ni", "Ni", "Ga", "Ni", "Ni", "Ni", "Ni", "Ni", "Ni", "Ga", "Ga", "Ga", "Ga", "Ga", "Ga", "Ni", "Ga", "Ni", "Ga", "Ni", "Ga", "Ni", "Ga", "Ni", "Ga", "Ni", "Ga", "Ni", "Ga", "Ni", "Ga", "Ni", "Ga", "Ni", "Ga", "Ni", "Ga", "Ni", "Ga", "Ni", "Ga", "Ni", "Ga", "Ni", "Ga", "Ni", "Ga", "Ni", "Ga", "Ni", "Ga"], "cartesian_positions_angstrom": [[0.554, 6.636, -15.04], [-1.81, 5.273, -15.039], [-3.877, 8.929, -15.012], [2.679, 3.023, -15.028], [0.259, 1.624, -15.025], [-1.581, 10.256, -15.007], [0.426, 4.11, -15.136], [0.656, 9.159, -15.074], [-1.395, 12.712, -15.136], [-3.811, 11.448, -15.138], [-1.674, 7.744, -15.078], [2.758, 5.517, -15.145], [-0.346, 10.955, -13.02], [1.474, 2.356, -13.03], [-0.583, 5.924, -12.958], [1.719, 7.385, -12.941], [1.589, 4.816, -12.978], [-2.874, 7.098, -12.943], [-4.959, 10.718, -12.978], [-2.61, 12.1, -12.978], [-0.494, 8.459, -12.956], [-0.758, 3.47, -12.993], [3.851, 3.705, -12.737], [-2.705, 9.613, -12.719], [-4.717, 8.18, -10.533], [1.584, 2.713, -10.54], [-0.009, 5.466, -10.511], [-3.131, 5.426, -10.5], [4.704, 2.75, -10.452], [-3.125, 10.863, -10.447], [-1.596, 8.191, -10.433], [3.153, 5.415, -10.446], [0.008, 9.077, -9.925], [0.004, 3.633, -9.936], [-1.568, 11.817, -9.912], [-4.701, 11.796, -9.915], [-1.578, 6.367, -9.905], [1.582, 6.338, -9.91], [3.13, 3.622, -9.87], [-3.161, 9.068, -9.86], [1.579, 0.911, -7.922], [-1.565, 11.805, -7.92], [0.006, 9.082, -7.927], [0.007, 3.633, -7.934], [-1.57, 6.354, -7.917], [1.575, 6.354, -7.92], [3.142, 3.627, -7.893], [-3.15, 9.076, -7.886], [-1.567, 2.728, -7.285], [-1.565, 8.171, -7.281], [-3.141, 10.901, -7.279], [-6.284, 10.895, -7.281], [1.574, 8.171, -7.286], [0.003, 5.444, -7.287], [-0.004, 10.89, -7.274], [1.567, 2.722, -7.279], [-0.004, 10.893, -5.37], [-3.14, 10.897, -5.372], [1.575, 8.168, -5.376], [-1.565, 8.173, -5.373], [3.152, 5.45, -5.375], [0.0, 5.449, -5.377], [0.005, 0.003, -5.373], [1.569, 2.721, -5.372], [-1.572, 11.809, -4.813], [-4.713, 11.801, -4.813], [0.007, 9.078, -4.813], [-3.146, 9.075, -4.819], [1.575, 6.351, -4.818], [-1.574, 6.356, -4.818], [3.142, 3.631, -4.82], [0.003, 3.636, -4.814], [-1.573, 11.804, -2.846], [-4.718, 11.804, -2.846], [0.0, 9.08, -2.846], [-3.145, 9.08, -2.846], [1.573, 6.356, -2.846], [-1.573, 6.356, -2.846], [3.145, 3.632, -2.846], [0.0, 3.632, -2.846], [0.0, 10.896, -2.178], [-3.145, 10.896, -2.178], [1.573, 8.172, -2.178], [-1.573, 8.172, -2.178], [3.145, 5.448, -2.178], [0.0, 5.448, -2.178], [0.0, 0.0, -2.178], [1.573, 2.724, -2.178], [0.0, 10.896, -0.286], [-3.145, 10.896, -0.286], [1.573, 8.172, -0.286], [-1.573, 8.172, -0.286], [3.145, 5.448, -0.286], [0.0, 5.448, -0.286], [0.0, 0.0, -0.286], [1.573, 2.724, -0.286], [-1.573, 11.804, 0.286], [-4.718, 11.804, 0.286], [0.0, 9.08, 0.286], [-3.145, 9.08, 0.286], [1.573, 6.356, 0.286], [-1.573, 6.356, 0.286], [3.145, 3.632, 0.286], [0.0, 3.632, 0.286], [-1.573, 11.804, 2.252], [-4.718, 11.804, 2.252], [0.0, 9.08, 2.252], [-3.145, 9.08, 2.252], [1.573, 6.356, 2.252], [-1.573, 6.356, 2.252], [3.145, 3.632, 2.252], [0.0, 3.632, 2.252], [0.0, 10.896, 2.919], [-3.145, 10.896, 2.919], [1.573, 8.172, 2.919], [-1.573, 8.172, 2.919], [3.145, 5.448, 2.919], [0.0, 5.448, 2.919], [0.0, 0.0, 2.919], [1.573, 2.724, 2.919], [0.004, 10.896, 4.798], [-3.143, 10.902, 4.806], [1.58, 8.166, 4.811], [-1.567, 8.171, 4.806], [3.145, 5.449, 4.817], [0.0, 5.438, 4.812], [-0.004, 0.008, 4.811], [1.566, 2.728, 4.812], [-1.566, 11.807, 5.378], [-4.719, 11.81, 5.391], [0.007, 9.081, 5.38], [-3.145, 9.081, 5.371], [1.567, 6.347, 5.405], [-1.565, 6.354, 5.392], [3.135, 3.634, 5.404], [-0.004, 3.629, 5.428], [-3.154, 9.077, 7.306], [-1.566, 11.808, 7.322], [0.006, 9.087, 7.323], [1.566, 0.932, 7.341], [-1.557, 6.34, 7.342], [1.571, 6.341, 7.365], [3.13, 3.641, 7.364], [-0.001, 3.633, 7.397], [-1.575, 8.174, 7.958], [-3.147, 10.897, 7.958], [-3.146, 5.447, 7.992], [-0.003, 0.003, 7.992], [-4.717, 8.176, 8.013], [3.142, 5.447, 8.071], [0.001, 5.45, 8.094], [1.573, 2.728, 8.094], [-1.608, 8.2, 9.818], [-3.14, 10.853, 9.816], [1.569, 8.149, 9.86], [4.696, 2.734, 9.86], [-4.699, 8.184, 9.905], [3.121, 5.435, 9.972], [0.025, 5.479, 10.004], [1.61, 2.732, 10.004], [-0.02, 9.071, 10.414], [-1.592, 11.793, 10.414], [-1.608, 6.4, 10.452], [-4.699, 11.754, 10.451], [-3.138, 9.086, 10.453], [1.587, 6.398, 10.544], [3.187, 3.624, 10.543], [0.003, 3.636, 10.569], [-0.168, 8.7, 12.294], [-1.987, 11.844, 12.294], [-2.117, 6.66, 12.298], [-4.721, 11.18, 12.296], [-2.679, 9.348, 12.374], [3.862, 3.598, 12.394], [1.898, 6.986, 12.4], [-0.352, 3.433, 12.448], [-1.354, 7.761, 14.206], [-3.396, 11.302, 14.208], [-5.824, 10.081, 14.218], [-3.624, 6.27, 14.222], [3.022, 5.384, 14.331], [0.705, 4.046, 14.516], [-1.211, 10.202, 14.322], [0.538, 1.616, 14.354], [-1.484, 5.114, 14.365], [2.848, 2.914, 14.363], [0.795, 6.468, 14.372], [-3.665, 8.786, 14.406], [1.733, 2.254, 16.473], [1.907, 4.748, 16.507], [-2.414, 9.518, 16.436], [-2.3, 12.012, 16.349], [-0.34, 5.845, 16.483], [-0.196, 8.368, 16.35], [4.13, 3.577, 16.461], [-0.509, 3.353, 16.497], [-0.078, 10.87, 16.492], [-4.647, 10.65, 16.358], [2.002, 7.26, 16.474], [-2.55, 7.016, 16.361], [-3.488, 11.323, 18.45], [2.936, 2.915, 18.542], [-1.386, 7.682, 18.449], [-1.259, 10.181, 18.545], [0.702, 4.05, 18.575], [0.834, 6.552, 18.556], [-1.124, 12.674, 18.455], [0.576, 1.549, 18.55], [0.966, 9.054, 18.459], [-3.608, 8.826, 18.534], [3.064, 5.415, 18.584], [-1.525, 5.193, 18.564], [-2.439, 9.501, 20.633], [-2.308, 11.992, 20.556], [-0.342, 5.872, 20.664], [-0.212, 8.366, 20.56], [1.759, 2.232, 20.635], [1.884, 4.731, 20.64], [-0.075, 10.861, 20.643], [-4.664, 10.632, 20.556], [2.017, 7.228, 20.643], [-2.571, 7.003, 20.559], [4.114, 3.597, 20.635], [-0.475, 3.369, 20.641]]}, "structure_relaxed_in_r2scan": {"lattice_angstrom": [[4.718, 2.724, 0.0], [-6.291, 10.896, 0.0], [2.463, -3.663, 37.74]], "species": ["Ga", "Ga", "Ga", "Ga", "Ga", "Ga", "Ni", "Ni", "Ni", "Ni", "Ni", "Ni", "Ni", "Ni", "Ni", "Ni", "Ga", "Ga", "Ga", "Ga", "Ga", "Ga", "Ni", "Ni", "Al", "Al", "Al", "Al", "Al", "Al", "Al", "Al", "N", "N", "N", "N", "N", "N", "N", "N", "Ga", "Ga", "Ga", "Ga", "Ga", "Ga", "Ga", "Ga", "N", "N", "N", "N", "N", "N", "N", "N", "Al", "Al", "Al", "Al", "Al", "Al", "Al", "Al", "N", "N", "N", "N", "N", "N", "N", "N", "Ga", "Ga", "Ga", "Ga", "Ga", "Ga", "Ga", "Ga", "N", "N", "N", "N", "N", "N", "N", "N", "Al", "Al", "Al", "Al", "Al", "Al", "Al", "Al", "N", "N", "N", "N", "N", "N", "N", "N", "Ga", "Ga", "Ga", "Ga", "Ga", "Ga", "Ga", "Ga", "N", "N", "N", "N", "N", "N", "N", "N", "Al", "Al", "Al", "Al", "Al", "Al", "Al", "Al", "N", "N", "N", "N", "N", "N", "N", "N", "Ga", "Ga", "Ga", "Ga", "Ga", "Ga", "Ga", "Ga", "N", "N", "N", "N", "N", "N", "N", "N", "Al", "Al", "Al", "Al", "Al", "Al", "Al", "Al", "N", "N", "N", "N", "N", "N", "N", "N", "Ga", "Ga", "Ga", "Ga", "Ni", "Ni", "Ni", "Ga", "Ni", "Ni", "Ni", "Ni", "Ni", "Ni", "Ga", "Ga", "Ga", "Ga", "Ga", "Ga", "Ni", "Ga", "Ni", "Ga", "Ni", "Ga", "Ni", "Ga", "Ni", "Ga", "Ni", "Ga", "Ni", "Ga", "Ni", "Ga", "Ni", "Ga", "Ni", "Ga", "Ni", "Ga", "Ni", "Ga", "Ni", "Ga", "Ni", "Ga", "Ni", "Ga", "Ni", "Ga", "Ni", "Ga", "Ni", "Ga"], "cartesian_positions_angstrom": [[0.482, 6.601, -15.038], [-1.883, 5.23, -15.034], [-3.93, 8.898, -15.005], [2.624, 2.997, -15.007], [0.162, 1.579, -14.989], [-1.672, 10.2, -14.988], [0.358, 4.058, -15.148], [0.567, 9.138, -15.065], [-1.453, 12.633, -15.161], [-3.911, 11.442, -15.154], [-1.736, 7.665, -15.068], [2.661, 5.501, -15.179], [-0.41, 10.925, -13.024], [1.407, 2.322, -13.027], [-0.639, 5.878, -12.956], [1.647, 7.36, -12.928], [1.529, 4.78, -13.007], [-2.94, 7.068, -12.954], [-5.044, 10.683, -13.01], [-2.684, 12.047, -13.01], [-0.591, 8.415, -12.979], [-0.853, 3.41, -13.031], [3.763, 3.644, -12.684], [-2.799, 9.578, -12.681], [-4.7, 8.194, -10.565], [1.604, 2.724, -10.572], [0.005, 5.481, -10.553], [-3.116, 5.438, -10.536], [4.722, 2.757, -10.483], [-3.111, 10.875, -10.48], [-1.579, 8.205, -10.452], [3.172, 5.43, -10.466], [0.025, 9.092, -9.921], [0.025, 3.648, -9.937], [-1.554, 11.825, -9.91], [-4.688, 11.807, -9.913], [-1.564, 6.377, -9.904], [1.596, 6.349, -9.911], [3.148, 3.634, -9.867], [-3.145, 9.08, -9.854], [1.592, 0.919, -7.946], [-1.553, 11.813, -7.944], [0.021, 9.092, -7.952], [0.022, 3.644, -7.963], [-1.558, 6.363, -7.941], [1.587, 6.363, -7.945], [3.156, 3.636, -7.914], [-3.137, 9.086, -7.905], [-1.552, 2.738, -7.279], [-1.55, 8.18, -7.274], [-3.128, 10.911, -7.269], [-6.27, 10.904, -7.272], [1.587, 8.178, -7.278], [0.015, 5.453, -7.28], [0.008, 10.898, -7.264], [1.58, 2.73, -7.271], [0.006, 10.898, -5.375], [-3.136, 10.904, -5.378], [1.581, 8.176, -5.384], [-1.56, 8.176, -5.381], [3.156, 5.456, -5.384], [0.009, 5.451, -5.385], [0.011, 0.005, -5.38], [1.578, 2.729, -5.379], [-1.564, 11.81, -4.803], [-4.71, 11.809, -4.804], [0.01, 9.082, -4.803], [-3.136, 9.084, -4.808], [1.581, 6.36, -4.808], [-1.564, 6.359, -4.808], [3.153, 3.637, -4.809], [0.008, 3.638, -4.805], [-1.573, 11.804, -2.846], [-4.718, 11.804, -2.846], [0.0, 9.08, -2.846], [-3.145, 9.08, -2.846], [1.573, 6.356, -2.846], [-1.573, 6.356, -2.846], [3.145, 3.632, -2.846], [0.0, 3.632, -2.846], [0.0, 10.896, -2.178], [-3.145, 10.896, -2.178], [1.573, 8.172, -2.178], [-1.573, 8.172, -2.178], [3.145, 5.448, -2.178], [0.0, 5.448, -2.178], [0.0, 0.0, -2.178], [1.573, 2.724, -2.178], [0.0, 10.896, -0.286], [-3.145, 10.896, -0.286], [1.573, 8.172, -0.286], [-1.573, 8.172, -0.286], [3.145, 5.448, -0.286], [0.0, 5.448, -0.286], [0.0, 0.0, -0.286], [1.573, 2.724, -0.286], [-1.573, 11.804, 0.286], [-4.718, 11.804, 0.286], [0.0, 9.08, 0.286], [-3.145, 9.08, 0.286], [1.573, 6.356, 0.286], [-1.573, 6.356, 0.286], [3.145, 3.632, 0.286], [0.0, 3.632, 0.286], [-1.573, 11.804, 2.252], [-4.718, 11.804, 2.252], [0.0, 9.08, 2.252], [-3.145, 9.08, 2.252], [1.573, 6.356, 2.252], [-1.573, 6.356, 2.252], [3.145, 3.632, 2.252], [0.0, 3.632, 2.252], [0.0, 10.896, 2.919], [-3.145, 10.896, 2.919], [1.573, 8.172, 2.919], [-1.573, 8.172, 2.919], [3.145, 5.448, 2.919], [0.0, 5.448, 2.919], [0.0, 0.0, 2.919], [1.573, 2.724, 2.919], [-0.003, 10.894, 4.803], [-3.15, 10.899, 4.813], [1.574, 8.164, 4.819], [-1.572, 8.166, 4.813], [3.144, 5.447, 4.826], [0.002, 5.44, 4.819], [-0.006, 0.004, 4.819], [1.567, 2.729, 4.819], [-1.572, 11.804, 5.37], [-4.723, 11.812, 5.384], [0.001, 9.08, 5.37], [-3.15, 9.076, 5.361], [1.569, 6.347, 5.399], [-1.568, 6.347, 5.384], [3.137, 3.632, 5.399], [-0.003, 3.63, 5.415], [-3.159, 9.071, 7.314], [-1.57, 11.802, 7.328], [0.001, 9.081, 7.328], [1.563, 0.926, 7.349], [-1.561, 6.336, 7.35], [1.567, 6.336, 7.375], [3.127, 3.635, 7.375], [-0.005, 3.628, 7.402], [-1.579, 8.168, 7.95], [-3.15, 10.89, 7.949], [-3.15, 5.444, 7.981], [-0.004, -0.004, 7.98], [-4.722, 8.168, 8.0], [3.139, 5.443, 8.055], [-0.004, 5.442, 8.077], [1.567, 2.722, 8.077], [-1.615, 8.192, 9.824], [-3.147, 10.846, 9.823], [1.562, 8.141, 9.865], [4.689, 2.726, 9.863], [-4.708, 8.176, 9.91], [3.111, 5.426, 9.976], [0.015, 5.47, 10.01], [1.601, 2.723, 10.011], [-0.027, 9.063, 10.399], [-1.598, 11.786, 10.398], [-1.614, 6.394, 10.432], [-4.704, 11.746, 10.431], [-3.147, 9.077, 10.428], [1.578, 6.391, 10.519], [3.18, 3.615, 10.516], [-0.005, 3.628, 10.563], [-0.167, 8.687, 12.285], [-1.995, 11.859, 12.284], [-2.116, 6.638, 12.289], [-4.737, 11.183, 12.287], [-2.712, 9.337, 12.36], [3.843, 3.597, 12.393], [1.893, 6.965, 12.401], [-0.412, 3.402, 12.45], [-1.334, 7.76, 14.177], [-3.38, 11.309, 14.176], [-5.794, 10.059, 14.213], [-3.622, 6.302, 14.204], [3.027, 5.374, 14.353], [0.702, 4.045, 14.509], [-1.2, 10.203, 14.322], [0.551, 1.61, 14.338], [-1.484, 5.121, 14.358], [2.853, 2.908, 14.374], [0.802, 6.476, 14.391], [-3.637, 8.798, 14.438], [1.724, 2.268, 16.461], [1.912, 4.75, 16.524], [-2.39, 9.523, 16.451], [-2.298, 12.016, 16.331], [-0.333, 5.831, 16.473], [-0.184, 8.372, 16.331], [4.14, 3.58, 16.412], [-0.507, 3.354, 16.501], [-0.079, 10.88, 16.52], [-4.632, 10.656, 16.342], [2.013, 7.263, 16.449], [-2.544, 7.022, 16.343], [-3.493, 11.35, 18.428], [2.945, 2.929, 18.516], [-1.364, 7.666, 18.41], [-1.266, 10.182, 18.559], [0.702, 4.058, 18.575], [0.848, 6.563, 18.536], [-1.11, 12.665, 18.419], [0.574, 1.554, 18.526], [0.959, 9.082, 18.443], [-3.586, 8.842, 18.538], [3.071, 5.426, 18.613], [-1.53, 5.196, 18.549], [-2.442, 9.521, 20.679], [-2.3, 12.0, 20.516], [-0.343, 5.896, 20.609], [-0.214, 8.376, 20.526], [1.766, 2.234, 20.602], [1.882, 4.739, 20.633], [-0.057, 10.862, 20.615], [-4.66, 10.64, 20.52], [2.02, 7.237, 20.652], [-2.562, 7.017, 20.526], [4.12, 3.604, 20.606], [-0.468, 3.384, 20.638]]}}, {"contact_face": "(210)", "contact_strains_percent": [-2.2, -5.3], "area_angstrom2": 34.3, "formula": "Al19Ga37N36Ni18", "electron_barrier_eV": 2.66, "hole_barrier_eV": 1.52, "interface_energy_J_per_m2": 1.89, "rough_electron_barrier_at_the_opposite_face_eV": 1.8, "k_mesh": [6, 4, 1], "largest_force_eV_per_angstrom": 0.122, "relaxation_settled": true, "thickest_mixed_layer_angstrom": 0.1, "contact_atoms": 38, "contact_atoms_over_3.6_angstrom_from_the_semiconductors": 25, "structure_from_the_learned_potential": {"lattice_angstrom": [[4.718, 2.724, 0.0], [-3.145, 5.448, 0.0], [1.063, 0.668, 37.12]], "species": ["Ga", "Ga", "Ni", "Ni", "Ga", "Ga", "Ni", "Ni", "Ga", "Ga", "N", "Al", "Al", "Ga", "N", "N", "N", "Al", "Ga", "N", "Ga", "Ga", "N", "N", "N", "Ga", "Al", "Al", "Al", "Al", "N", "N", "N", "N", "Ga", "Ga", "Ga", "Ga", "N", "N", "N", "N", "Al", "Al", "Al", "Al", "N", "N", "N", "N", "Ga", "Ga", "Ga", "Ga", "N", "N", "N", "N", "Al", "Al", "Al", "Al", "N", "N", "N", "N", "Ga", "Ga", "Ga", "Ga", "N", "N", "N", "N", "Al", "Al", "Al", "Al", "N", "N", "N", "N", "Ga", "Ga", "Ga", "Ni", "Ni", "Ga", "Ni", "Ni", "Ga", "Ga", "Ni", "Ni", "Ga", "Ga", "Ni", "Ni", "Ga", "Ga", "Ni", "Ni", "Ga", "Ga", "Ni", "Ni", "Ga", "Ga", "Ni", "Ni"], "cartesian_positions_angstrom": [[-1.446, 3.588, -15.15], [0.862, 4.884, -15.153], [-0.509, -0.871, -14.751], [1.79, 0.582, -14.803], [-0.206, 1.451, -13.624], [2.086, 2.779, -13.569], [-2.312, 2.415, -13.211], [0.063, 3.623, -12.515], [0.184, 6.044, -12.875], [-2.156, 4.76, -12.752], [1.608, 0.952, -9.885], [0.002, 5.429, -10.379], [-1.584, 2.733, -10.586], [4.73, 2.707, -10.551], [-0.02, 3.607, -9.905], [3.117, 3.65, -9.981], [1.586, 6.298, -9.863], [1.555, 2.737, -10.506], [-0.007, 3.618, -7.895], [1.582, 2.734, -7.283], [1.584, 6.349, -7.91], [3.147, 3.632, -7.963], [4.712, 2.726, -7.293], [-0.006, 5.444, -7.283], [-1.57, 2.706, -7.274], [1.568, 0.919, -7.913], [-1.572, 2.717, -5.369], [-0.002, 5.448, -5.374], [-0.002, 0.001, -5.38], [1.578, 2.727, -5.374], [1.573, 6.355, -4.82], [-1.575, 6.356, -4.82], [3.147, 3.629, -4.811], [0.0, 3.631, -4.818], [1.573, 6.356, -2.846], [-1.573, 6.356, -2.846], [3.145, 3.632, -2.846], [0.0, 3.632, -2.846], [-1.573, 2.724, -2.178], [0.0, 5.448, -2.178], [0.0, 0.0, -2.178], [1.573, 2.724, -2.178], [-1.573, 2.724, -0.286], [0.0, 5.448, -0.286], [0.0, 0.0, -0.286], [1.573, 2.724, -0.286], [1.573, 6.356, 0.286], [-1.573, 6.356, 0.286], [3.145, 3.632, 0.286], [0.0, 3.632, 0.286], [1.573, 6.356, 2.252], [-1.573, 6.356, 2.252], [3.145, 3.632, 2.252], [0.0, 3.632, 2.252], [-1.573, 2.724, 2.919], [0.0, 5.448, 2.919], [0.0, 0.0, 2.919], [1.573, 2.724, 2.919], [-1.574, 2.728, 4.82], [0.004, 5.45, 4.813], [0.001, -0.002, 4.808], [1.575, 2.722, 4.812], [1.567, 6.361, 5.399], [-1.575, 6.35, 5.389], [3.149, 3.629, 5.379], [0.006, 3.634, 5.383], [3.159, 3.63, 7.333], [-1.578, 6.338, 7.349], [0.013, 3.637, 7.341], [1.554, 6.373, 7.374], [-1.57, 2.727, 7.956], [1.591, 2.711, 7.995], [-0.014, 5.442, 8.038], [-0.006, 0.02, 8.064], [3.11, 5.492, 9.82], [1.604, 2.691, 9.865], [0.034, 5.46, 9.952], [4.712, 2.711, 9.991], [1.588, 6.353, 10.432], [0.024, 3.578, 10.39], [3.104, 3.692, 10.493], [-1.568, 6.36, 10.569], [0.102, 3.295, 12.281], [2.677, 4.283, 12.302], [-1.544, 6.248, 12.578], [-1.854, 3.894, 13.36], [0.581, 5.284, 13.381], [0.791, 7.564, 13.708], [1.782, 2.973, 14.084], [-0.421, 1.686, 14.074], [-0.292, 3.985, 15.161], [2.125, 5.271, 15.181], [-2.414, 4.895, 15.888], [-0.006, 6.28, 15.895], [0.965, 1.83, 16.19], [3.304, 3.215, 16.238], [-1.157, 2.791, 17.175], [1.19, 4.144, 17.169], [-0.947, 5.147, 17.868], [1.404, 6.499, 17.884], [0.033, 0.728, 18.256], [2.371, 2.103, 18.304], [0.26, 3.01, 19.208], [2.654, 4.389, 19.21], [-1.86, 3.995, 19.902], [0.504, 5.353, 19.936], [-1.701, 6.39, 20.358], [0.698, 7.775, 20.363], [-0.642, 1.894, 21.402], [1.716, 3.252, 21.198]]}, "structure_relaxed_in_r2scan": {"lattice_angstrom": [[4.718, 2.724, 0.0], [-3.145, 5.448, 0.0], [1.113, 0.703, 37.081]], "species": ["Ga", "Ga", "Ni", "Ni", "Ga", "Ga", "Ni", "Ni", "Ga", "Ga", "N", "Al", "Al", "Ga", "N", "N", "N", "Al", "Ga", "N", "Ga", "Ga", "N", "N", "N", "Ga", "Al", "Al", "Al", "Al", "N", "N", "N", "N", "Ga", "Ga", "Ga", "Ga", "N", "N", "N", "N", "Al", "Al", "Al", "Al", "N", "N", "N", "N", "Ga", "Ga", "Ga", "Ga", "N", "N", "N", "N", "Al", "Al", "Al", "Al", "N", "N", "N", "N", "Ga", "Ga", "Ga", "Ga", "N", "N", "N", "N", "Al", "Al", "Al", "Al", "N", "N", "N", "N", "Ga", "Ga", "Ga", "Ni", "Ni", "Ga", "Ni", "Ni", "Ga", "Ga", "Ni", "Ni", "Ga", "Ga", "Ni", "Ni", "Ga", "Ga", "Ni", "Ni", "Ga", "Ga", "Ni", "Ni", "Ga", "Ga", "Ni", "Ni"], "cartesian_positions_angstrom": [[-1.47, 3.489, -15.098], [0.837, 4.782, -15.084], [-0.532, -0.96, -14.758], [1.769, 0.476, -14.8], [-0.224, 1.323, -13.674], [2.098, 2.652, -13.576], [-2.324, 2.281, -13.135], [0.031, 3.502, -12.702], [0.175, 5.956, -12.849], [-2.183, 4.656, -12.743], [1.603, 0.997, -9.88], [0.003, 5.48, -10.382], [-1.574, 2.751, -10.588], [4.755, 2.728, -10.58], [-0.017, 3.649, -9.902], [3.128, 3.666, -9.98], [1.598, 6.32, -9.848], [1.551, 2.774, -10.549], [-0.002, 3.639, -7.926], [1.584, 2.756, -7.276], [1.59, 6.366, -7.916], [3.15, 3.647, -7.984], [4.714, 2.744, -7.286], [-0.005, 5.462, -7.278], [-1.561, 2.721, -7.269], [1.568, 0.943, -7.927], [-1.569, 2.726, -5.378], [-0.002, 5.456, -5.382], [-0.002, 0.011, -5.386], [1.578, 2.738, -5.381], [1.574, 6.363, -4.814], [-1.574, 6.366, -4.812], [3.147, 3.638, -4.804], [0.001, 3.64, -4.809], [1.573, 6.356, -2.846], [-1.573, 6.356, -2.846], [3.145, 3.632, -2.846], [0.0, 3.632, -2.846], [-1.573, 2.724, -2.178], [0.0, 5.448, -2.178], [0.0, 0.0, -2.178], [1.573, 2.724, -2.178], [-1.573, 2.724, -0.286], [0.0, 5.448, -0.286], [0.0, 0.0, -0.286], [1.573, 2.724, -0.286], [1.573, 6.356, 0.286], [-1.573, 6.356, 0.286], [3.145, 3.632, 0.286], [0.0, 3.632, 0.286], [1.573, 6.356, 2.252], [-1.573, 6.356, 2.252], [3.145, 3.632, 2.252], [0.0, 3.632, 2.252], [-1.573, 2.724, 2.919], [0.0, 5.448, 2.919], [0.0, 0.0, 2.919], [1.573, 2.724, 2.919], [-1.576, 2.729, 4.825], [0.002, 5.451, 4.818], [-0.001, -0.002, 4.814], [1.574, 2.721, 4.817], [1.566, 6.362, 5.397], [-1.576, 6.351, 5.386], [3.147, 3.63, 5.376], [0.005, 3.635, 5.379], [3.159, 3.632, 7.336], [-1.578, 6.339, 7.355], [0.014, 3.639, 7.344], [1.553, 6.374, 7.382], [-1.568, 2.729, 7.948], [1.591, 2.713, 7.987], [-0.014, 5.44, 8.035], [-0.007, 0.023, 8.055], [3.114, 5.489, 9.821], [1.602, 2.693, 9.866], [0.027, 5.456, 9.965], [4.71, 2.716, 9.995], [1.586, 6.353, 10.406], [0.023, 3.574, 10.392], [3.102, 3.694, 10.487], [-1.571, 6.364, 10.56], [0.109, 3.286, 12.286], [2.672, 4.292, 12.299], [-1.548, 6.289, 12.575], [-1.875, 3.923, 13.312], [0.568, 5.312, 13.341], [0.77, 7.583, 13.73], [1.76, 2.999, 14.071], [-0.444, 1.704, 14.081], [-0.305, 4.014, 15.139], [2.106, 5.294, 15.158], [-2.416, 4.897, 15.899], [-0.01, 6.273, 15.934], [0.963, 1.845, 16.158], [3.287, 3.223, 16.198], [-1.162, 2.799, 17.137], [1.185, 4.157, 17.175], [-0.953, 5.128, 17.902], [1.424, 6.492, 17.907], [0.022, 0.731, 18.19], [2.384, 2.091, 18.257], [0.271, 2.977, 19.179], [2.671, 4.36, 19.185], [-1.828, 3.93, 19.964], [0.526, 5.313, 19.942], [-1.688, 6.352, 20.323], [0.715, 7.74, 20.345], [-0.63, 1.859, 21.37], [1.73, 3.211, 21.163]]}}], "notes_on_the_results": {"notes": ["the search could add or remove atoms at the chemical potentials given, as if from a reservoir, and the interface energy includes what that gained; had the two crystals been their only source, with pure elements left over or the alloy's proportions shifted, the same cells would give 1.93 J/m², or less if those elements reacted in turn"]}, "run_times": ["structure search with the learned potential PET-MAD, 6 runs (110 to 224 atoms): 528 to 1,224 s each on 16 vCPUs (AMD EPYC, Intel Xeon).", "r²SCAN relaxation in our DFT code, 3 runs (110 to 224 atoms): 266 to 1,419 s each on 16 vCPUs (Intel Xeon).", "r²SCAN single point in our DFT code (185 atoms): 1,864 s on 16 vCPUs (Intel Xeon).", "r²SCAN single point in our DFT code, 2 runs (110 to 224 atoms): 171 to 454 s each on 16 vCPUs (Intel Xeon)."]}